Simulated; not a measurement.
{"formula": "RbNaY2Cl8", "space_group": "P2/m", "property": "band gap", "method": {"name": "HSE06, without phonons or spin–orbit coupling, but for the values that name the coupling", "program": "dft"}, "notes": ["Coordinates of k are in the reciprocal axes of the conventional cell."], "structure": {"cell": {"a": 6.4, "b": 8.241, "c": 6.761, "beta": 92.87}, "sites": [["Rb", "1a", 0, 0, 0], ["Na", "1b", 0, 0.5, 0], ["Y", "2l", 0.5, 0.257, 0.5], ["Cl", "2m", 0.2741, 0, 0.6179], ["Cl", "2n", 0.2671, 0.5, 0.6412], ["Cl", "4o", 0.2743, 0.2778, 0.175]], "relaxed_in": "r²SCAN+rVV10", "starting_structure": "a calculated one from the Alexandria database"}, "values": {"band_gap_eV": 5.54, "gap_type": "indirect, but nearly direct", "valence_top_at": "zone-boundary point k = (0.5, 0, −0.5)", "conduction_bottom_at": "Γ", "least_direct_gap_eV": 5.56, "least_direct_gap_at": "Γ", "band_gap_with_spin_orbit_eV": 5.54}, "ground_state": {"method": "r²SCAN+rVV10", "program": "dft", "energy_above_hull_meV_per_atom": 80, "band_gap_eV": 4.61, "magnetic_order": "none"}, "notes_on_the_results": {"notes": ["Spin–orbit coupling doesn't change the gap in r²SCAN on this structure, and so is taken not to change HSE06's."], "on_the_method": {"known_error": "In our tests on ten ionic halides to which it gave 4 to 6 eV, HSE06 was 1.1 to 2.6 eV narrower than the measured band gap."}}, "run_times": {"this_property": ["HSE06 single point with band energies (12 atoms, 16 k-points, bands at 6 k-points): 13 s on 16 vCPUs (Intel Xeon).", "r²SCAN single point, 2 runs (12 atoms): 12 s (36 k-points) and 22 s (108 k-points) on 4 vCPUs (Intel Xeon).", "r²SCAN single point with band energies (12 atoms, 36 k-points, bands at 74 k-points): 10 s on 16 vCPUs (Intel Xeon).", "r²SCAN single point with band energies, 2 runs (12 atoms, 36 k-points): 10 s (bands at 11 k-points) and 24 s (bands at 21 k-points) on 4 vCPUs (Intel Xeon).", "r²SCAN+SOC single point with band energies (12 atoms, 36 k-points, with a search for the band edges over many further k-points): 13 s on 16 vCPUs (Intel Xeon).", "Together these used 14 vCPU-minutes.", "Of these, the runs added for a study of the band edges with spin–orbit coupling (methods run: r²SCAN, r²SCAN+SOC) used 11 vCPU-minutes.", "A calculation may also rest on runs that weren't added for it."]}}